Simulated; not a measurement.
{"series": "added Cl (3/2 for each (1×1) cell), on bare B2 (110) faces of the class: metal", "what_changes": "the material, and with it the slab's cell and thickness", "about": "These values are gathered from the members' own records, and the series may have further members that aren't given here. A pair of members is compared in the methods that have both. The methods disagree on it if two put it in opposite orders, each by more than any stated margin, and it's otherwise too close to tell if one is within that margin. Signs are counted likewise. A percentage is null where the mean size is within the margin. Agreement between methods doesn't show that they're right.", "quantities": [{"quantity": "the mean energy of 1/2 Cl₂(g) → Cl(surface), in eV", "methods_and_checks": ["r²SCAN+rVV10, on the lowest structures that a search on learned potentials and DFT's relaxations found. A mean or a change counts from the starting surface. RPBE and rev-vdW-DF2 are single points on the r²SCAN+rVV10 structures and lattice, and of those only rev-vdW-DF2 has dispersion. The cell keeps the untreated lattice, so a modified layer can be strained. Energies have no zero-point, thermal or spin–orbit terms, and none is a barrier. Against measurements, r²SCAN+rVV10 overbound atoms on metals by a mean 12% of their bonds (28% for halogens), where RPBE erred by 5%, and its shifts of levels were off by 38%. Both missed our marks."], "members": [{"member": "bare NiAl(110), at 13.0 per nm²", "note": "Back bonds broken in the cell: 14. Added atoms that lie beneath a neighbour: 4. Atoms other than H, N, O, S and halogens that lie over 1.2 Å from the starting places that they best match: 2 Al (up to 6.7 Å; 2 lifted by over 1.5 Å, and at most 3.7) and 1 Ni (up to 2.3 Å). New bonds among the surface's own atoms: 5 Ni–Ni.", "r²SCAN+rVV10": -2.06, "RPBE": -1.49, "rev-vdW-DF2": -1.88}, {"member": "bare RuAl(110), at 12.0 per nm²", "note": "Back bonds broken in the cell: 24. Added atoms that lie beneath a neighbour: 0. Atoms other than H, N, O, S and halogens that lie over 1.2 Å from the starting places that they best match: 4 Al (up to 3.0 Å; 4 lifted by over 1.5 Å, and at most 2.0) and 4 Ru (up to 2.5 Å). With so many moved, another matching of the atoms could give far fewer broken and new bonds. New bonds among the surface's own atoms: 12 Ru–Ru. Its own record lists a doubt.", "r²SCAN+rVV10": -2.17, "RPBE": -1.49, "rev-vdW-DF2": -1.99}], "agreement": {"margin": 0.03, "all methods": {"on_each_member's_sign": {"agree": 2, "disagree": 0}, "on_each_pair's_order": {"agree": 0, "disagree": 0, "too_close_to_tell": 1}}, "RPBE against r²SCAN+rVV10": {"on_each_member's_sign": {"agree": 2, "disagree": 0}, "on_each_pair's_order": {"agree": 0, "disagree": 0, "too_close_to_tell": 1}, "mean_difference": 0.625, "mean_absolute_difference_as_percent_of_the_mean_size": 29.6, "mean_absolute_difference_in_changes_between_members_as_percent_of_their_mean_size": 100.0}, "rev-vdW-DF2 against r²SCAN+rVV10": {"on_each_member's_sign": {"agree": 2, "disagree": 0}, "on_each_pair's_order": {"agree": 1, "disagree": 0}, "mean_difference": 0.18, "mean_absolute_difference_as_percent_of_the_mean_size": 8.5, "mean_absolute_difference_in_changes_between_members_as_percent_of_their_mean_size": 0.0}}}, {"quantity": "the change of the work function, in eV", "methods_and_checks": ["r²SCAN+rVV10, on the lowest structures that a search on learned potentials and DFT's relaxations found. A mean or a change counts from the starting surface. RPBE and rev-vdW-DF2 are single points on the r²SCAN+rVV10 structures and lattice, and of those only rev-vdW-DF2 has dispersion. The cell keeps the untreated lattice, so a modified layer can be strained. Energies have no zero-point, thermal or spin–orbit terms, and none is a barrier. Against measurements, r²SCAN+rVV10 overbound atoms on metals by a mean 12% of their bonds (28% for halogens), where RPBE erred by 5%, and its shifts of levels were off by 38%. Both missed our marks. A rebuilt layer's shift of levels depends on the structure that its search ended in, which all the methods share. In 76 such layers a second search moved it by a mean 22% (0.24 eV) in r²SCAN+rVV10, and by up to 2 eV, with a change of sign. It moved 78 plain overlayers' shifts by a mean 4%, and seven of those by 0.05 to 0.5 eV."], "members": [{"member": "bare NiAl(110), at 13.0 per nm²", "r²SCAN+rVV10": 1.38, "RPBE": 1.42, "rev-vdW-DF2": 1.39}, {"member": "bare RuAl(110), at 12.0 per nm²", "note": "Its own record lists a doubt.", "r²SCAN+rVV10": 0.58, "RPBE": 0.57, "rev-vdW-DF2": 0.49}], "agreement": {"margin": 0.03, "all methods": {"on_each_member's_sign": {"agree": 2, "disagree": 0}, "on_each_pair's_order": {"agree": 1, "disagree": 0}}, "RPBE against r²SCAN+rVV10": {"on_each_member's_sign": {"agree": 2, "disagree": 0}, "on_each_pair's_order": {"agree": 1, "disagree": 0}, "mean_difference": 0.015, "mean_absolute_difference_as_percent_of_the_mean_size": 2.6, "mean_absolute_difference_in_changes_between_members_as_percent_of_their_mean_size": 6.3}, "rev-vdW-DF2 against r²SCAN+rVV10": {"on_each_member's_sign": {"agree": 2, "disagree": 0}, "on_each_pair's_order": {"agree": 1, "disagree": 0}, "mean_difference": -0.04, "mean_absolute_difference_as_percent_of_the_mean_size": 5.1, "mean_absolute_difference_in_changes_between_members_as_percent_of_their_mean_size": 12.5}}}]}